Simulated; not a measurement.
{"formula": "SnSO4", "space_group": "P-1", "property": "refractive index and optical absorption", "method": {"name": "r²SCAN+rVV10 by independent particles, moved to HSE06's gap, without excitons, local fields, phonons or spin–orbit coupling", "program": "dft", "known_error": "In our tests on 54 crystals with direct gaps over 1.2 eV, it missed the refractive index measured below the gap by 3% on average, while Abbe numbers were about a quarter too high, and absorption near the edge was often only half the measured."}, "notes": ["Local fields would lower the index and the absorption most for light polarised perpendicular to its layers. In our tests on four layered semiconductors, that index less the one within the layers was 0.2 to 0.6 too high, so a large birefringence may be half the real one, and a small one many times too small or of the wrong sign.", "Coordinates of k are in the reciprocal axes of the conventional cell.", "The remaining notes are on the crystal's structure and ground state.", "The gap in r²SCAN+rVV10 is typically 20 to 30% too narrow, by our tests."], "values": {"refractive_index_at_long_wavelengths": 1.89, "electronic_permittivity": 3.58, "refractive_index_at_589_nm": 1.94, "refractive_index_at_589_nm_by_polarisation": {"at 35° from c": 1.91, "at 13° from a": 1.92, "at 38° from b": 1.98}, "birefringence_at_long_wavelengths": 0.061, "birefringence_at_589_nm": 0.074, "abbe_number": 28, "onset_of_direct_absorption_at_1_per_μm_eV": 4.53, "onset_above_band_gap_eV": 0.06, "onset_of_direct_absorption_at_10_per_μm_eV": 5.18, "direct_absorption_at_589_nm_per_μm": 0, "efficiency_of_an_ideal_solar_cell_0.5_μm_thick_by_direct_absorption_percent": 0.0}, "structure": {"cell": {"a": 4.79, "b": 4.966, "c": 7.246, "alpha": 96.71, "beta": 100.67, "gamma": 88.03}, "sites": [["Sn", "2i", 0.2298, 0.6949, 0.6991], ["S", "2i", 0.257, 0.8122, 0.191], ["O", "2i", 0.0346, 0.1766, 0.7708], ["O", "2i", 0.2642, 0.6764, 0.9999], ["O", "2i", 0.359, 0.0962, 0.2096], ["O", "2i", 0.4431, 0.6576, 0.3305]], "relaxed_in": "r²SCAN+rVV10", "starting_structure": "a calculated one from the Materials Project"}, "ground_state": {"method": "r²SCAN+rVV10", "program": "dft", "energy_above_hull_meV_per_atom": 72, "magnetic_order": "none"}, "notes_on_the_results": {"notes": ["Every transition is moved up by 0.72 eV, which makes the least direct gap 4.51 eV, as in HSE06. The band gap in HSE06 is 4.47 eV, and without phonons nothing is absorbed between the two.", "The transition across r²SCAN+rVV10's least direct gap, at a point near k = (0, 0.4, −0.47), is allowed: its Kane energy 2|p|²/m is 1.68 eV, as a mean over polarisations.", "Some polarisation reaches 1 per μm at 4.51 eV, and at 5.09 eV all of them do, a spread of 0.58 eV. The first polarisation lies at 27° from b and the last at 19° from a, 83° apart.", "Up to 12 eV, the mean ε₂, smoothed, has peaks of 4.6 at 5.9 eV, 4.7 at 7.3 eV, 2.7 at 8.8 eV and 2.9 at 11.1 eV.", "The onsets share the error of HSE06's gap. In our tests on crystals other than halides to which it gave 4 to 6 eV, HSE06 missed 14 measured band gaps by 0.4 eV on average, nearly always too narrow, and 28 edges of absorption by as much, either way.", "The remaining notes are on the crystal's structure and ground state.", "The crystal's relaxation began in space group P-1 with 24 atoms in the primitive cell, and ended within 0.03 Å of a smaller cell in that group.", "Another structure of this formula, a measured one (COD 2106908) in space group Pnma, lies 18 meV per atom below the crystal."]}, "run_times": {"this_property": ["HSE06 single point with band energies (12 atoms, 36 k-points, bands at 5 k-points): 15 s on 16 vCPUs (AMD EPYC).", "r²SCAN+rVV10 single point with independent-particle optics, 2 runs (12 atoms, 96 k-points): 20 s (1 k-point for the optics, 22 empty bands) and 2.9 min (37 empty bands) on 4 vCPUs (AMD EPYC).", "Together these used 17 vCPU-minutes."]}}